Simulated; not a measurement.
{"formula": "SrNiZn3", "space_group": "Pm-3m", "property": "orbital make-up of the electronic states", "method": {"name": "r²SCAN, with Löwdin's projections of the states", "program": "our DFT code", "known_error": "In our tests on 61 crystals, our DFT code and VASP agreed within 0.05 eV on a centre and 1 point on a share nine times in ten, but another choice of orbitals often changes a share by 10 to 60% of itself, and typically moves a centre by 0.1 eV, or by 0.3 for an early metal's d and 0.7 for a metal's p."}, "notes": ["Our DFT code projects the states on free atoms' orbitals, made orthogonal by Löwdin's method, and our own script averages over energy, so counts and shares are approximate.", "A shell's centre is the mean energy of the middle 80% of its filled states, over all its element's atoms, and its marks are the means around their 10% and 90% points. Its count includes its share of the bonds, so a formally empty shell has one too.", "In our tests against measurement (in arXiv:1505.05245 and arXiv:2007.11150), r²SCAN put the d states of Zn and Cd 1.6 to 3.2 eV too high.", "Energies are from the Fermi level, and states are counted down to −12 eV, or −17 for Zn 3d. A shell may have gaps between its marks, so its centre is a mean and needn't be a level. Weight in a distant band can pull a mark far out, and the centre too.", "Densities of states are of both spins, and are converged to about 5%, except beside narrow peaks and in dips. Those at the Fermi level are averaged over about 0.1 eV, so beside a steep edge they take in its tail.", "The empty d shell of Sr is projected on for the shares, and not for the counts.", "The d shell of Sr is wide enough to take in part of the neighbours' states, so its weight at the Fermi level can be too high."], "caution": "Some of these results are doubtful; see the notes after them.", "structure": {"cell": {"a": 4.628}, "sites": [["Sr", "1a", 0, 0, 0], ["Ni", "1b", 0.5, 0.5, 0.5], ["Zn", "3c", 0, 0.5, 0.5]], "relaxed_in": "r²SCAN", "starting_structure": "a calculated one from the Alexandria database"}, "values": {"filled_shells": {"Ni 3d": {"electrons_per_atom": 9.1, "centre_eV": -2.11, "lower_mark_eV": -3.1, "upper_mark_eV": -1.5}, "Zn 3d": {"electrons_per_atom": 10.0, "centre_eV": -7.26, "lower_mark_eV": -7.5, "upper_mark_eV": -7.0}}, "states_at_the_fermi_level_per_eV_per_atom": 0.33, "mean_states_per_eV_per_atom_in_ranges_from_the_fermi_level": {"−1.5 to 0 eV": 0.37, "−0.3 to 0 eV": 0.32, "0 to 0.3 eV": 0.34, "0 to 1.5 eV": 0.41}, "shares_at_the_fermi_level_percent": {"Sr 4d": 36, "Ni 3d": 22, "Zn 3d": 1, "the rest": 41}, "states_at_the_fermi_level_per_eV_per_atom_of_its_element": {"Sr 4d": 0.6, "Ni 3d": 0.37, "Zn 3d": 0.004}}, "ground_state": {"method": "r²SCAN", "program": "our DFT code", "energy_above_hull_meV_per_atom": 58, "magnetic_order": "none"}, "notes_on_the_results": {"notes": ["Within 1.5 eV of the Fermi level the density of states, per eV and atom and averaged over about 0.1 eV, is highest (0.70) at +0.55 eV. It stays above half of that from +0.18 to +0.97 eV. Within 1.5 eV of the Fermi level it is lowest (0.26) at +1.35 eV.", "The rest of the states lies in shells that aren't named, such as most elements' outer s, or in no orbital, as between the atoms. At the Fermi level it is so large that the named shells are a poor description. Most metals' empty p shells aren't projected on, so their neighbours' counts and shares take in part of that weight."]}, "run_times": {"this_property": ["Our DFT code, r²SCAN single point with density of states, 2 runs (5 atoms, 8×8×8 k-mesh, 14×14×14 k-mesh for the density of states): 24 to 26 s each on 4 vCPUs (Intel Xeon).", "Of these, the runs added for the analysis of the shells (methods run: r²SCAN) used 96 vCPU-seconds.", "Of these, the runs added for the analysis of the Fermi level (methods run: r²SCAN) used 1.7 vCPU-minutes.", "A calculation may also rest on runs that weren't added for it."]}}